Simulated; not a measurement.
{"formula": "SrTiH5", "space_group": "Pnma", "property": "refractive index and optical absorption", "method": {"name": "r²SCAN by independent particles, moved to HSE06's gap, without excitons, local fields, phonons or spin–orbit coupling", "program": "dft", "known_error": "We have no test on magnets, and in our tests on 54 other crystals with direct gaps over 1.2 eV, it missed the refractive index measured below the gap by 3% on average."}, "notes": ["HSE06 can hold up moments and open a false gap in a compound that is really a metal, as many with one d electron or a mixed valence are.", "The onsets share the error of HSE06's gap. In our tests on 44 magnetic insulators of 3d metals, HSE06 missed the measured gap, mostly an edge of absorption, by 0.7 eV on average, and was usually too wide.", "The remaining notes are on the crystal's structure and ground state.", "A non-collinear magnetic order, of which none was calculated, may be lower.", "r²SCAN can choose the wrong magnetic order, or give one to a crystal that really has none."], "caution": "Some of these results are doubtful; see the notes after them.", "values": {"refractive_index_at_long_wavelengths": 2.41, "electronic_permittivity": 5.93, "refractive_index_at_589_nm": 3.26, "refractive_index_at_589_nm_by_polarisation": {"along a": 4.91, "along b": 2.5, "along c": 2.41}, "birefringence_at_long_wavelengths": 0.765, "birefringence_at_589_nm": 2.519, "abbe_number": null, "onset_of_direct_absorption_at_1_per_μm_eV": 1.87, "onset_above_band_gap_eV": 0.03, "onset_of_direct_absorption_at_10_per_μm_eV": 1.95, "direct_absorption_at_589_nm_per_μm": 29, "efficiency_of_an_ideal_solar_cell_0.5_μm_thick_by_direct_absorption_percent": 25.0}, "structure": {"cell": {"a": 4.692, "b": 5.191, "c": 12.241}, "sites": [["Sr", "4c", 0.2378, 0.25, 0.0989], ["Ti", "4c", 0.2377, 0.25, 0.8025], ["H", "4c", 0.3403, 0.25, 0.651], ["H", "8d", 0.0059, 0.5023, 0.7406], ["H", "8d", 0.249, 0.0171, 0.9198]], "relaxed_in": "r²SCAN", "starting_structure": "a guess, made by putting other elements into another crystal's structure, and relaxing or resizing it with learned potentials"}, "ground_state": {"method": "r²SCAN", "program": "dft", "energy_above_hull_meV_per_atom": 0, "magnetic_order": "antiferromagnetic"}, "notes_on_the_results": {"notes": ["Every transition is moved up by 1.15 eV, which makes the least direct gap 1.87 eV, as in HSE06. The band gap in HSE06 is 1.84 eV, and without phonons nothing is absorbed between the two.", "The transition across r²SCAN's least direct gap is weak: its Kane energy 2|p|²/m is 0.11 eV, as a mean over polarisations (0.31 along a, 0.00 along b and 0.02 along c). No transition at that point up to 3.0 eV higher has a mean Kane energy of 1 eV. But absorption is strong just above that gap, so the transition across the least direct gap doesn't describe the edge.", "The polarisations' onsets lie close together: their spread, from where one reaches 1 per μm to where all do, is 0.05 eV.", "Up to 9 eV, the mean ε₂, smoothed by 0.1 eV, has peaks of 10 at 2.1 eV and 5.5 at 6.4 eV.", "Light of 589 nm lies above the direct gap, so the index there is the real part of a complex one, which we haven't tested and which can change fast with the wavelength. The mean index doesn't rise from 656 nm to 486, where it is 3.43 and 2.11, so it has no Abbe number.", "The mean indices, the absorption, its onsets and the efficiency are from n and k averaged over the three principal polarisations, whose permittivities are the eigenvalues of the complex tensor. The electronic permittivity is the mean of those eigenvalues in the static limit, and so needn't be the mean index squared. At 589 nm the three polarisations have indices of 2.34, 2.50 and 4.94, and coefficients 4πk/λ of 2.7, 10 and 75 per μm. The principal polarisations aren't all linear here, so their indices differ from those of linear ones, which give the birefringence. The calculated state has less symmetry than the space group, so the principal polarisations aren't those that the space group singles out, and this spectrum is that of one domain. Where the polarisations differ much, a real film or powder can be far from their mean, depending on its grains' size and orientation.", "Sunlight (AM1.5G) offers 18.4 mA/cm² above the band gap of 1.84 eV, of which a film 500 nm thick on a mirror, with no reflection at its front, absorbs 17.6. With only the radiative loss of a perfect absorber with that gap, a film's efficiency would be 25.0%. That is as uncertain as the absorption near the edge.", "The shift exceeds the gap that it corrects, so the strength of the absorption near the edge is uncertain. Where that absorption is strong, the index is uncertain too, even at long wavelengths. In a magnet one shift for all transitions is crude, and those within an ion's own shell, which colour many such crystals, are missing. Its magnetic order, with its orbitals, has less symmetry than the given structure, and so adds to any difference between polarisations. Domains, or warmth, would average that part out.", "The order of its spins splits polarisations that the given structure makes alike, so the spread of the onsets is unsure, and the birefringence may owe something to that order.", "The remaining notes are on the crystal's structure and ground state.", "Without a U, the gap in r²SCAN of a compound with moments on an open d shell can be several times too narrow."]}, "run_times": {"this_property": ["HSE06 single point with band energies (56 atoms, 16 k-points, bands at 8 k-points, spin-polarised): 1.9 min on 32 vCPUs (Intel Xeon).", "r²SCAN single point with independent-particle optics (56 atoms, 72 k-points, 36-point k-mesh for the optics, 329 bands, k·p interpolation between the k-points, spin-polarised): 5.6 min on 16 vCPUs (Intel Xeon).", "r²SCAN single point with independent-particle optics (56 atoms, 72 k-points, 1 k-point for the optics, 148 empty bands, spin-polarised): 2.2 min on 16 vCPUs (Intel Xeon).", "Together these used 3.1 vCPU-hours."]}}